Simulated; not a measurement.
{"formula": "SnS", "space_group": "Cmcm", "property": "Mössbauer parameters", "of": {"nucleus": "119Sn"}, "method": {"name": "r²SCAN+rVV10", "program": "dft", "known_error": "In our tests its isomer shifts missed 27 measured ones by 0.12 mm/s on average, and its splittings were typically a quarter off, and too large for tin(II)."}, "notes": ["The parameters are for atoms at rest. The splitting has the sign of eQVzz, for the excited nucleus's tabulated quadrupole moment Q of −132 mb (Stone, IAEA, INDC(NDS)-0833, 2021).", "The isomer shift is against CaSnO₃ or SnO₂, from the density at the nucleus by a straight line that is fitted to measured shifts. How well it ranks similar crystals hasn't been tested.", "Spin–orbit coupling is left out, which can move the gradients at and beside Sn. In our tests it moved some heavy elements' by next to nothing, and Bi's in Bi₂Se₃ by over half."], "caution": "The crystal's structure or ground state is in some doubt; see the notes after the results.", "structure": {"cell": {"a": 3.718, "b": 11.406, "c": 5.657}, "sites": [["Sn", "4c", 0, 0.1469, 0.25], ["S", "4c", 0, 0.8035, 0.25]], "relaxed_in": "r²SCAN+rVV10", "starting_structure": "a calculated one from the Materials Project"}, "values": {"sites": {"Sn": {"isomer_shift_mm_per_s": 3.22, "quadrupole_splitting_mm_per_s": 1.69, "Vzz_1e21_V_per_m2": -18.6, "asymmetry": 0.77, "Vzz_axis": "along b"}}}, "ground_state": {"method": "r²SCAN+rVV10", "program": "dft", "energy_above_hull_meV_per_atom": 111, "magnetic_order": "none"}, "notes_on_the_results": {"notes": ["By Löwdin's projections, Sn's valence shell holds 1.79 s and 1.76 p electrons, of which the p orbital along the axis of Vzz holds 0.74 electrons, and the two across it 0.51 each on average. These counts move charge from anions to cations, so they compare only between sites with like neighbours, and to about 0.03 electron. They can explain a change of tens of percent in a gradient, but no smaller one. In a few test crystals an s electron was worth about +3.6 mm/s of shift, and a p electron −0.4.", "The remaining notes are on the crystal's structure and ground state.", "The crystal lies 111 meV per atom above another structure of this formula, a measured one (COD 8104281) in space group Pnma.", "At its size, the gap in r²SCAN+rVV10 is typically 20 to 40% too narrow, by our tests, and can be under half the real one."]}, "run_times": {"this_property": ["r²SCAN+rVV10 single point with electric field gradients (4 atoms, 320 k-points): 4 s on 4 vCPUs (AMD EPYC).", "r²SCAN+rVV10 single point (4 atoms, 320 k-points): 5 s on 4 vCPUs (AMD EPYC).", "Together these used 36 vCPU-seconds."]}}